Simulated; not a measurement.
{"formula": "LaEr3S6", "space_group": "P2_1/m", "property": "Bader charges", "method": {"name": "r²SCAN, with Bader's analysis of the density", "program": "our DFT code", "known_error": "In our tests on ten compounds of lanthanides with 4f in the core, our DFT code's charge on the lanthanide was 0.03 to 0.08 e higher than VASP's, and no other element's differed by more."}, "notes": ["Sites are numbered by element in the order of the structure's list, and are given only where an element's atoms differ by 0.05 e or more.", "A Bader charge is not an oxidation state: in a salt it's usually smaller, and in an alloy it also counts how the atoms share the space.", "Our own script averages the atoms' charges, and gives any maximum of the density on a bond between two like atoms of a non-metal or metalloid to those atoms.", "The remaining notes are on the crystal's structure and ground state.", "Er is calculated as trivalent, with its 4f electrons held in the core, so their moment and levels are left out. Its PAW file is pslibrary's, regenerated with an added f projector that was set by agreement with VASP.", "The gap in r²SCAN is typically 20 to 30% too narrow, by our tests."], "structure": {"cell": {"a": 11.032, "b": 3.982, "c": 11.298, "beta": 108.88}, "sites": [["La", "2e", 0.0515, 0.25, 0.196], ["Er", "2e", 0.1613, 0.25, 0.5883], ["Er", "2e", 0.4457, 0.25, 0.3336], ["Er", "2e", 0.6786, 0.25, 0.001], ["S", "2e", 0.1219, 0.25, 0.9634], ["S", "2e", 0.3925, 0.25, 0.556], ["S", "2e", 0.4781, 0.25, 0.1111], ["S", "2e", 0.7287, 0.25, 0.7697], ["S", "2e", 0.8011, 0.25, 0.2514], ["S", "2e", 0.9179, 0.25, 0.5909]], "relaxed_in": "r²SCAN", "starting_structure": "a calculated one from the Materials Project"}, "values": {"mean_charges_e": {"La": 1.93, "Er": 1.99, "S": -1.31}, "charges_of_unlike_sites_e": {"S1": -1.3, "S2": -1.34, "S3": -1.3, "S4": -1.33, "S5": -1.29, "S6": -1.34}, "mean_basin_volumes_Å3": {"La": 20.5, "Er": 14.9, "S": 28.3}}, "ground_state": {"method": "r²SCAN", "program": "our DFT code", "energy_above_hull_meV_per_atom": 0, "magnetic_order_without_4f_moments": "none"}, "run_times": {"this_property": ["Our DFT code, r²SCAN single point with Bader charges (20 atoms, 90 k-points): 20 s on 16 vCPUs (AMD EPYC)."]}}